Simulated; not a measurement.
{"material": "amorphous W₆₀Zr₄₀", "nominal_atomic_percent": {"W": 60.0, "Zr": 40.0}, "how_its_cells_were_made": "The learned potential PET-MAD-S 1.6 cooled 6 melts of about 100 atoms (starting temperature 2700 to 2900 K) at 22 to 23 K/ps, with its pressure corrected to DFT's, to 45% of their starting temperature, and then to 300 K in a few ps. VASP, in r²SCAN at one k-point, without spin, then relaxed each glass's atoms and volume at 0 K. So fast a quench leaves more disorder than a real glass has, and the composition may really crystallise or unmix.", "cell": "Number 3 of 6. One cell's values scatter about the glass's.", "atoms_in_the_cell": {"W": 60, "Zr": 40}, "structure": {"method": "A learned potential's quench, relaxed in r²SCAN by VASP.", "cubic_cell_side_angstrom": 12.427, "positions_angstrom": {"W": [[6.83, 0.93, 5.08], [9.75, 1.88, 12.29], [7.49, 5.5, 11.43], [11.16, 7.67, 10.05], [12.25, 1.47, 3.54], [0.32, 7.2, 4.47], [7.8, 11.75, 3.17], [5.02, 11.53, 11.26], [6.16, 9.43, 3.33], [11.07, 6.02, 2.0], [6.46, 6.2, 7.0], [11.59, 3.95, 12.17], [4.54, 4.71, 5.96], [4.9, 4.64, 11.37], [3.35, 6.92, 10.57], [0.58, 6.41, 11.89], [5.66, 7.17, 12.24], [12.13, 9.62, 8.79], [12.13, 11.0, 1.55], [7.1, 2.76, 11.68], [8.75, 1.28, 9.89], [3.4, 8.73, 12.36], [3.4, 5.42, 3.51], [8.56, 7.81, 6.47], [3.43, 3.6, 1.75], [6.03, 6.56, 9.59], [3.88, 5.06, 8.59], [8.6, 9.15, 4.07], [10.12, 6.11, 11.72], [11.49, 4.78, 4.53], [10.69, 3.07, 2.26], [9.16, 10.26, 1.58], [1.28, 7.08, 9.04], [7.65, 1.09, 7.54], [11.1, 8.89, 3.03], [7.72, 11.19, 9.56], [11.93, 3.39, 6.64], [1.28, 8.57, 6.8], [4.76, 7.52, 2.2], [7.09, 3.53, 5.56], [10.11, 0.36, 1.87], [8.74, 4.6, 3.48], [7.0, 8.72, 8.35], [9.4, 3.86, 10.44], [5.31, 9.13, 10.34], [12.1, 0.87, 5.95], [6.01, 8.89, 5.86], [9.9, 6.89, 4.35], [9.57, 9.29, 8.61], [9.07, 5.06, 6.25], [3.18, 5.92, 0.64], [6.08, 0.93, 9.82], [9.6, 3.1, 7.92], [0.5, 11.63, 10.52], [8.91, 6.27, 8.94], [7.63, 0.1, 12.35], [4.27, 2.82, 9.77], [3.16, 10.17, 6.37], [8.93, 4.37, 0.82], [0.85, 9.09, 11.41]], "Zr": [[6.06, 4.75, 1.65], [11.72, 1.83, 9.81], [5.42, 0.02, 2.1], [3.53, 10.12, 2.52], [1.03, 10.45, 4.29], [6.33, 9.91, 0.66], [0.23, 1.33, 0.44], [1.86, 3.24, 4.71], [10.99, 8.53, 0.34], [1.35, 7.97, 1.93], [4.91, 11.5, 4.85], [5.23, 11.16, 7.96], [10.95, 9.5, 6.01], [10.3, 12.12, 8.02], [8.0, 10.89, 6.4], [4.81, 2.61, 3.95], [2.89, 0.53, 9.81], [4.05, 7.8, 7.8], [6.61, 6.41, 4.31], [1.84, 2.82, 7.94], [0.9, 4.44, 1.99], [3.4, 7.88, 4.71], [4.52, 1.72, 12.43], [10.46, 11.56, 4.22], [9.62, 2.04, 5.05], [10.3, 11.32, 11.27], [8.24, 8.46, 11.08], [1.97, 3.83, 11.23], [2.43, 0.59, 5.57], [2.43, 0.89, 2.58], [2.37, 11.44, 0.16], [7.77, 2.13, 2.28], [6.88, 3.77, 8.7], [11.91, 4.86, 9.33], [0.98, 11.64, 7.59], [2.63, 9.84, 9.48], [1.7, 5.63, 6.47], [11.33, 6.78, 7.11], [4.77, 1.94, 7.07], [8.24, 7.28, 1.69]]}}, "density": {"method": "The volume that VASP's r²SCAN gave after the learned potential's quench.", "known_error": "Against 31 measured amorphous metals it was 3% high on average, and its root-mean-square error in a change was 9%.", "g_per_cm3": 12.7}, "resistivity": {"method": "Calculated by the Kubo–Greenwood formula, in r²SCAN without spin, by our plane-wave PAW DFT code, at 500 eV on a shifted 3×3×3 mesh. The formula's delta function is broadened to a half-width of 0.1 eV at 1/e of its height. The conductivity is averaged over the axes. The structure is VASP's relaxed one, with no thermal motion, so the temperature enters only by the Fermi function. Spin–orbit coupling, localisation beyond the cell, and a real sample's impurities, voids and surfaces are left out.", "known_error": "It narrowly missed our bar on 93 measured amorphous metals with under 40% of Mn, Fe and Co. It was about 10% low on average, and the root-mean-square error of the logarithm was 26% (32% among films), against 53% for one constant. By a split made afterwards, the 71 that are based on transition metals give 21% against 28%, with 83% of clearly different pairs in the right order, where our bar is 85%. All ten that measure over 300 µΩ cm came out at 0.4 to 0.7 of that. Only one of the 93 held nitrogen, and none was a boride or phosphide of an early transition metal.", "cautions": ["Some of these results are doubtful; see the notes after them."], "at_300_k_microohm_cm": 160.0, "at_other_broadenings_microohm_cm": {"0.05 eV": 163.0, "0.2 eV": 154.0, "0.4 eV": 149.0}, "notes_on_the_results": {"cautions": ["In this cell, the program found no broadening at which the conductivity is level at 300 K.", "Among the checked alloys that were calculated at 100 to 200 µΩ cm, one constant did as well as this method (22%), so a small difference from another such alloy may not be real."]}}, "density_of_states": {"method": "Our sums over the same levels, in r²SCAN without spin, by our plane-wave PAW DFT code, each broadened by exp(−x²/s²) with s = 0.15 eV, and counting both spins.", "known_error": "It wasn't checked against measurements. A measured Sommerfeld coefficient is larger than the bare one, by the electrons' coupling to vibrations and spins.", "at_the_fermi_level_per_ev_and_atom": 0.82}, "run_times": ["r²SCAN ground state and Kubo–Greenwood sums in our DFT code (100 atoms): 346 s on 16 vCPUs (AMD EPYC)."]}